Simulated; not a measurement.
{"formula": "Mg2CdZn2S5", "space_group": "I-4m2", "property": "band gap", "method": {"name": "HSE06, without phonons or spin–orbit coupling, but for the values that name the coupling", "program": "dft", "known_error": "In our tests on 150 semiconductors to which it gave 1 to 4 eV, HSE06 missed the measured gap by 0.3 eV on average, and was up to about 1 eV too narrow in ionic ones."}, "structure": {"cell": {"a": 3.944, "c": 28.142}, "sites": [["Mg", "4e", 0, 0, 0.393], ["Cd", "2a", 0, 0, 0], ["Zn", "4e", 0, 0, 0.2041], ["S", "2c", 0, 0.5, 0.25], ["S", "4f", 0, 0.5, 0.0562], ["S", "4f", 0, 0.5, 0.6581]], "relaxed_in": "r²SCAN", "starting_structure": "a calculated one, made by putting other elements into a structure from the Materials Project or the Crystallography Open Database and relaxing it with the learned potential PET-OMat"}, "values": {"band_gap_eV": 3.38, "gap_type": "direct", "valence_top_at": "Γ", "conduction_bottom_at": "Γ", "least_direct_gap_eV": 3.38, "band_gap_with_spin_orbit_eV": 3.36}, "ground_state": {"method": "r²SCAN", "program": "dft", "energy_above_hull_meV_per_atom": 26, "band_gap_eV": 2.81, "magnetic_order": "none"}, "notes_on_the_results": {"notes": ["The gap with spin–orbit coupling is HSE06's, less the 0.02 eV that the coupling takes from the gap in r²SCAN on this structure."]}, "run_times": {"this_property": ["HSE06 single point (10 atoms, 49 k-points): 17 s on 16 vCPUs (AMD EPYC).", "r²SCAN+SOC single point with band energies (10 atoms, 49 k-points, with a search for the band edges): 90 s on 16 vCPUs (Intel Xeon).", "Together these used 29 vCPU-minutes.", "Of these, the runs added for a study of the band edges with spin–orbit coupling used 24 vCPU-minutes."]}}